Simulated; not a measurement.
{"series": "Ions by the loss of I from SiBrI2X, in the gas", "what_changes": "the ligand X", "about": "These values are gathered from the members' own records, and the series may have further members that aren't given here. A pair of members is compared in the methods that have both. The methods disagree on it if two put it in opposite orders, each by more than any stated margin, and it's otherwise too close to tell if one is within that margin. Signs are counted likewise. A percentage is null where the mean size is within the margin. Agreement between methods doesn't show that they're right.", "quantities": [{"quantity": "the threshold at 0 K of dissociative attachment, with the electron on what is lost, in eV", "methods_and_checks": ["A threshold is the least energy that an electron has to bring for the parts at rest, with no barrier or resonance calculated, and a negative one means that the step gives out energy. Single points in PySCF, in a triple-zeta basis with diffuse functions (quadruple zeta for CCSD(T)), on ωB97X-D3(BJ) structures, with a shared spin–orbit shift and, unless the value is vertical, zero-point energy. A member may never have been made. Each ion has the lowest form that any start reached. Other isomers weren't searched for, and may lie lower. Thresholds of attachment aren't checked against measurements."], "members": [{"member": "e⁻ + SiHBrI2 → SiHBrI + I⁻ (X = H)", "ωB97M-V": 0.06, "PBE0-D3(BJ)": 0.01, "r²SCAN-D4": -0.11, "B2GP-PLYP-D3(BJ)": 0.08, "CCSD(T)": 0.02}, {"member": "e⁻ + SiFBrI2 → SiFBrI + I⁻ (X = F)", "ωB97M-V": 0.1, "PBE0-D3(BJ)": 0.04, "r²SCAN-D4": -0.07, "B2GP-PLYP-D3(BJ)": 0.11, "CCSD(T)": 0.07}, {"member": "e⁻ + SiClBrI2 → SiClBrI + I⁻ (X = Cl)", "ωB97M-V": 0.0, "PBE0-D3(BJ)": -0.06, "r²SCAN-D4": -0.2, "B2GP-PLYP-D3(BJ)": 0.02, "CCSD(T)": -0.04}], "agreement": {"margin": 0.05, "all methods": {"on_each_member's_sign": {"agree": 0, "disagree": 2, "too_close_to_tell": 1}, "on_each_pair's_order": {"agree": 2, "disagree": 0, "too_close_to_tell": 1}}, "PBE0-D3(BJ) against ωB97M-V": {"on_each_member's_sign": {"agree": 0, "disagree": 0, "too_close_to_tell": 3}, "on_each_pair's_order": {"agree": 2, "disagree": 0, "too_close_to_tell": 1}, "mean_difference": -0.0567, "mean_absolute_difference_as_percent_of_the_mean_size": 106.2, "mean_absolute_difference_in_changes_between_members_as_percent_of_their_mean_size": 10.0}, "r²SCAN-D4 against ωB97M-V": {"on_each_member's_sign": {"agree": 0, "disagree": 2, "too_close_to_tell": 1}, "on_each_pair's_order": {"agree": 2, "disagree": 0, "too_close_to_tell": 1}, "mean_difference": -0.18, "mean_absolute_difference_as_percent_of_the_mean_size": 337.5, "mean_absolute_difference_in_changes_between_members_as_percent_of_their_mean_size": 30.0}, "B2GP-PLYP-D3(BJ) against ωB97M-V": {"on_each_member's_sign": {"agree": 2, "disagree": 0, "too_close_to_tell": 1}, "on_each_pair's_order": {"agree": 2, "disagree": 0, "too_close_to_tell": 1}, "mean_difference": 0.0167, "mean_absolute_difference_as_percent_of_the_mean_size": 31.2, "mean_absolute_difference_in_changes_between_members_as_percent_of_their_mean_size": 10.0}, "CCSD(T) against ωB97M-V": {"on_each_member's_sign": {"agree": 1, "disagree": 0, "too_close_to_tell": 2}, "on_each_pair's_order": {"agree": 2, "disagree": 0, "too_close_to_tell": 1}, "mean_difference": -0.0367, "mean_absolute_difference_as_percent_of_the_mean_size": 68.7, "mean_absolute_difference_in_changes_between_members_as_percent_of_their_mean_size": 10.0}}}, {"quantity": "the threshold at 0 K of dissociative ionisation, in eV", "methods_and_checks": ["A threshold is the least energy that an electron has to bring for the parts at rest, with no barrier or resonance calculated, and a negative one means that the step gives out energy. Single points in PySCF, in a triple-zeta basis with diffuse functions (quadruple zeta for CCSD(T)), on ωB97X-D3(BJ) structures, with a shared spin–orbit shift and, unless the value is vertical, zero-point energy. A member may never have been made. Each ion has the lowest form that any start reached. Other isomers weren't searched for, and may lie lower. The check that follows covers only the members that are marked as within it. On 16 measured thresholds of dissociative ionisation (of halomethanes, three hydrides and three carbonyls), ωB97M-V is off by a mean of 0.25 eV (2.1%), which passes the limit of 3% that was set beforehand, as do its trends."], "members": [{"member": "e⁻ + SiHBrI2 → SiHBrI⁺ + I + 2 e⁻ (X = H)", "ωB97M-V": 10.42, "PBE0-D3(BJ)": 10.56, "r²SCAN-D4": 10.5, "B2GP-PLYP-D3(BJ)": 10.44, "CCSD(T)": 10.43}, {"member": "e⁻ + SiFBrI2 → SiFBrI⁺ + I + 2 e⁻ (X = F)", "ωB97M-V": 10.69, "PBE0-D3(BJ)": 10.83, "r²SCAN-D4": 10.77, "B2GP-PLYP-D3(BJ)": 10.71, "CCSD(T)": 10.69}, {"member": "e⁻ + SiClBrI2 → SiClBrI⁺ + I + 2 e⁻ (X = Cl)", "ωB97M-V": 10.39, "PBE0-D3(BJ)": 10.52, "r²SCAN-D4": 10.44, "B2GP-PLYP-D3(BJ)": 10.42, "CCSD(T)": 10.4}], "agreement": {"margin": 0.05, "all methods": {"on_each_member's_sign": {"agree": 3, "disagree": 0}, "on_each_pair's_order": {"agree": 2, "disagree": 0, "too_close_to_tell": 1}}, "PBE0-D3(BJ) against ωB97M-V": {"on_each_member's_sign": {"agree": 3, "disagree": 0}, "on_each_pair's_order": {"agree": 2, "disagree": 0, "too_close_to_tell": 1}, "mean_difference": 0.137, "mean_absolute_difference_as_percent_of_the_mean_size": 1.3, "mean_absolute_difference_in_changes_between_members_as_percent_of_their_mean_size": 3.3}, "r²SCAN-D4 against ωB97M-V": {"on_each_member's_sign": {"agree": 3, "disagree": 0}, "on_each_pair's_order": {"agree": 2, "disagree": 0, "too_close_to_tell": 1}, "mean_difference": 0.07, "mean_absolute_difference_as_percent_of_the_mean_size": 0.7, "mean_absolute_difference_in_changes_between_members_as_percent_of_their_mean_size": 10.0}, "B2GP-PLYP-D3(BJ) against ωB97M-V": {"on_each_member's_sign": {"agree": 3, "disagree": 0}, "on_each_pair's_order": {"agree": 2, "disagree": 0, "too_close_to_tell": 1}, "mean_difference": 0.0233, "mean_absolute_difference_as_percent_of_the_mean_size": 0.2, "mean_absolute_difference_in_changes_between_members_as_percent_of_their_mean_size": 3.3}, "CCSD(T) against ωB97M-V": {"on_each_member's_sign": {"agree": 3, "disagree": 0}, "on_each_pair's_order": {"agree": 2, "disagree": 0, "too_close_to_tell": 1}, "mean_difference": 0.00667, "mean_absolute_difference_as_percent_of_the_mean_size": 0.1, "mean_absolute_difference_in_changes_between_members_as_percent_of_their_mean_size": 3.3}}}, {"quantity": "the threshold at 0 K of dissociative attachment, with the electron on what remains, in eV", "methods_and_checks": ["A threshold is the least energy that an electron has to bring for the parts at rest, with no barrier or resonance calculated, and a negative one means that the step gives out energy. Single points in PySCF, in a triple-zeta basis with diffuse functions (quadruple zeta for CCSD(T)), on ωB97X-D3(BJ) structures, with a shared spin–orbit shift and, unless the value is vertical, zero-point energy. A member may never have been made. Each ion has the lowest form that any start reached. Other isomers weren't searched for, and may lie lower. Thresholds of attachment aren't checked against measurements."], "members": [{"member": "e⁻ + SiHBrI2 → SiHBrI⁻ + I (X = H)", "ωB97M-V": 0.21, "PBE0-D3(BJ)": 0.42, "r²SCAN-D4": 0.41, "B2GP-PLYP-D3(BJ)": 0.41, "CCSD(T)": 0.27}, {"member": "e⁻ + SiFBrI2 → SiFBrI⁻ + I (X = F)", "ωB97M-V": -0.14, "PBE0-D3(BJ)": 0.08, "r²SCAN-D4": 0.09, "B2GP-PLYP-D3(BJ)": 0.06, "CCSD(T)": -0.04}, {"member": "e⁻ + SiClBrI2 → SiClBrI⁻ + I (X = Cl)", "ωB97M-V": -0.3, "PBE0-D3(BJ)": -0.08, "r²SCAN-D4": -0.1, "B2GP-PLYP-D3(BJ)": -0.11, "CCSD(T)": -0.22}], "agreement": {"margin": 0.05, "all methods": {"on_each_member's_sign": {"agree": 2, "disagree": 1}, "on_each_pair's_order": {"agree": 3, "disagree": 0}}, "PBE0-D3(BJ) against ωB97M-V": {"on_each_member's_sign": {"agree": 2, "disagree": 1}, "on_each_pair's_order": {"agree": 3, "disagree": 0}, "mean_difference": 0.217, "mean_absolute_difference_as_percent_of_the_mean_size": 100.0, "mean_absolute_difference_in_changes_between_members_as_percent_of_their_mean_size": 2.0}, "r²SCAN-D4 against ωB97M-V": {"on_each_member's_sign": {"agree": 2, "disagree": 1}, "on_each_pair's_order": {"agree": 3, "disagree": 0}, "mean_difference": 0.21, "mean_absolute_difference_as_percent_of_the_mean_size": 96.9, "mean_absolute_difference_in_changes_between_members_as_percent_of_their_mean_size": 5.9}, "B2GP-PLYP-D3(BJ) against ωB97M-V": {"on_each_member's_sign": {"agree": 2, "disagree": 1}, "on_each_pair's_order": {"agree": 3, "disagree": 0}, "mean_difference": 0.197, "mean_absolute_difference_as_percent_of_the_mean_size": 90.8, "mean_absolute_difference_in_changes_between_members_as_percent_of_their_mean_size": 2.0}, "CCSD(T) against ωB97M-V": {"on_each_member's_sign": {"agree": 2, "disagree": 0, "too_close_to_tell": 1}, "on_each_pair's_order": {"agree": 3, "disagree": 0}, "mean_difference": 0.08, "mean_absolute_difference_as_percent_of_the_mean_size": 36.9, "mean_absolute_difference_in_changes_between_members_as_percent_of_their_mean_size": 7.8}}}]}